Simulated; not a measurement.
{"formula": "CaMg2Au2In2", "space_group": "R-3m", "property": "relaxed structure and formation energy", "method": {"name": "r²SCAN", "program": "our DFT code", "known_error": "On alloys and other crystals with few anions or none in our tests, it missed measured formation enthalpies by 0.05 eV per atom and volumes by 1.5% on average. Its competing phases and elements may have used any of our builds. Put on one zero, their energies agreed within 0.13 meV per atom in nine of ten, but about one magnetic run in fifty ended in another state."}, "notes": ["A learned potential took the relaxation's first steps, and DFT finished it. No distortion of lower symmetry was looked for, except any that an order of spins or orbitals brings, so the crystal may be unstable against one.", "The values with spin–orbit coupling rest on a further run, with no atom moved. All the others leave it out. In our tests on six compounds, our DFT code and VASP differed by 0.01 eV per atom on average in the coupling's effect on the formation energy.", "The hull is built from a list of measured and predicted phases of these elements, in the same method. Most of those were relaxed by a learned potential and then loosely by DFT, which in a few left the potential's cell as it was.", "In our tests the cohesive energies of 22 transition metals missed by 0.4 eV per atom on average, and a compound carries its elements' errors in proportion.", "The states at the Fermi level are averaged over about 0.1 eV.", "Our list of phases has no other structure of this formula, so none was compared."], "values": {"formation_energy_eV_per_atom": -0.53, "energy_above_hull_meV_per_atom": 73, "cohesive_energy_eV_per_atom": 2.98, "band_gap_eV": 0.0, "states_at_fermi_level_per_eV_per_atom": 0.36, "unenhanced_sommerfeld_coefficient_mJ_per_K2_per_mol_of_atoms": 0.84, "density_g_per_cm3": 7.44, "volume_Å3_per_atom": 22.7, "magnetic_order": "none", "formation_energy_with_spin_orbit_eV_per_atom": -0.551, "band_gap_with_spin_orbit_eV": 0.0, "states_at_fermi_level_with_spin_orbit_per_eV_per_atom": 0.36, "dimensions_of_bonding": 3, "is_polar": false, "nearest_neighbours_Å": {"Mg–Au": 2.73, "Au–In": 2.74, "Ca–In": 3.3}, "neighbours": {"Ca": "6 In at 3.30 Å, 2 Mg at 3.33 Å and 6 Au at 3.49 Å", "Mg": "4 Au (1 at 2.73 and 3 at 2.95 Å), 3 In at 3.09 Å, 3 Mg at 3.15 Å and 1 Ca at 3.33 Å", "Au": "4 Mg (1 at 2.73 and 3 at 2.95 Å), 3 In at 2.74 Å and 3 Ca at 3.49 Å", "In": "3 Au at 2.74 Å, 3 Mg at 3.09 Å and 3 Ca at 3.30 Å"}, "lowest_mixture_of_other_formulas": [{"formula": "MgAu", "space_group": "Pm-3m", "share_of_atoms": 0.571, "formation_energy_eV_per_atom": -0.61, "structure_is_from": "the Materials Project"}, {"formula": "CaIn2", "space_group": "P6_3/mmc", "share_of_atoms": 0.429, "formation_energy_eV_per_atom": -0.594, "structure_is_from": "the Materials Project"}], "energy_above_that_mixture_meV_per_atom": 73}, "structure": {"cell": {"a": 4.713, "c": 24.775}, "sites": [["Ca", "3a", 0, 0, 0], ["Mg", "6c", 0, 0, 0.1345], ["Au", "6c", 0, 0, 0.2449], ["In", "6c", 0, 0, 0.4086]], "relaxed_in": "r²SCAN", "before_relaxation": {"source": "a calculated one from the Alexandria database", "space_group": "R-3m", "cell": {"a": 4.768, "c": 24.691}, "sites": [["Ca", "3a", 0, 0, 0], ["Mg", "6c", 0, 0, 0.1349], ["Au", "6c", 0, 0, 0.2466], ["In", "6c", 0, 0, 0.4073]]}}, "notes_on_the_results": {"notes": ["The formation energy is relative to fcc Ca, hcp Mg, fcc Au and tetragonal In.", "No moments survive from a start with parallel spins."]}, "run_times": {"relaxation_and_ground_state": ["The learned potential PET-MAD, first guess at the structure, which DFT may not use (7 atoms): 18 s on 4 vCPUs (AMD EPYC).", "Our DFT code, r²SCAN single point, 4 runs (7 atoms): from 5 s (64 k-points, spin-polarised) to 11 s (242 k-points, spin-polarised, light settings) on 4 vCPUs (AMD EPYC), summing to 33 s.", "Our DFT code, r²SCAN relaxation (7 atoms, 256 k-points, 6 steps): 15 s on 4 vCPUs (AMD EPYC).", "Our DFT code, r²SCAN single point with band energies (7 atoms, 338 k-points, bands at 154 k-points): 21 s on 4 vCPUs (AMD EPYC).", "Our DFT code, r²SCAN single point with density of states (7 atoms, 108 k-points, 864-point k-mesh for the density of states): 13 s on 4 vCPUs (AMD EPYC).", "Our DFT code, r²SCAN+SOC single point with density of states (7 atoms, 108 k-points, 864-point k-mesh for the density of states): 13 s on 16 vCPUs (AMD EPYC).", "Together these used 10 vCPU-minutes."]}}